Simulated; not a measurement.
{"formula": "Na3MnAs2", "space_group": "Ibam", "property": "relaxed structure and formation energy", "method": {"name": "r²SCAN", "program": "dft", "known_error": "On magnetic metals in our tests, it missed measured formation enthalpies by 0.08 eV per atom and volumes by 2% on average. Its competing phases and elements may have used any of our builds. Put on one zero, their energies agreed within 0.13 meV per atom in nine of ten, but about one magnetic run in fifty ended in another state."}, "notes": ["A learned potential took the relaxation's first steps, and DFT finished it. No distortion of lower symmetry was looked for, except any that an order of spins or orbitals brings, so the crystal may be unstable against one.", "The hull is built from a list of measured and predicted phases of these elements, in the same method. Most of those were relaxed by a learned potential and then loosely by DFT, which in a few left the potential's cell as it was.", "In our tests the cohesive energies of 22 transition metals missed by 0.4 eV per atom on average, and a compound carries its elements' errors in proportion.", "The states at the Fermi level are averaged over about 0.1 eV.", "A label such as Na1 counts that element's sites, in the structure's order.", "The formation energy is relative to bcc Na, antiferromagnetic δ-Mn (lower in r²SCAN than its usual form) and black As (not its usual form).", "Our list of phases has no other structure of this formula, so none was compared.", "r²SCAN can give a metal moments that are too large, or that the real one lacks, and can choose the wrong order."], "values": {"formation_energy_eV_per_atom": -0.543, "energy_above_hull_meV_per_atom": 68, "cohesive_energy_eV_per_atom": 2.58, "band_gap_eV": 0.0, "states_at_fermi_level_per_eV_per_atom": 0.22, "unenhanced_sommerfeld_coefficient_mJ_per_K2_per_mol_of_atoms": 0.51, "density_g_per_cm3": 3.17, "volume_Å3_per_atom": 23.89, "magnetic_order": "ferromagnetic", "kind_of_order_is_decided_in_this_method": true, "net_moment_μB_per_formula_unit": 4.0, "dimensions_of_bonding": 3, "is_polar": false, "nearest_neighbours_Å": {"Mn–As": 2.52, "Na–As": 2.93}, "neighbours": {"Na1": "4 As at 2.93 Å [NaAs₄ tetrahedron, angles 93 to 120°]", "Na2": "4 As (1 at 2.95, 1 at 2.96 and 2 at 3.27 Å) and 2 Mn at 3.28 Å [NaAs₄, with angles of 83, 109, 124 and 141°]", "Mn": "4 As at 2.52 Å and 2 Mn at 3.08 Å [MnAs₄ tetrahedron, angles 105 to 114°]", "As": "2 Mn at 2.52 Å (75° apart) and 6 Na at 2.93 to 3.27 Å"}, "shortest_distances_of_other_pairs_Å": {"Na–Na": 3.08}, "lowest_mixture_of_other_formulas": [{"formula": "NaMnAs", "space_group": "P4/nmm", "share_of_atoms": 0.5, "formation_energy_eV_per_atom": -0.683, "structure_is_from": "the Materials Project"}, {"formula": "Na3As", "space_group": "P6_3/mmc", "share_of_atoms": 0.286, "formation_energy_eV_per_atom": -0.551, "structure_is_from": "the Materials Project"}, {"formula": "Na5As4", "space_group": "C2/m", "share_of_atoms": 0.214, "formation_energy_eV_per_atom": -0.527, "structure_is_from": "the Materials Project"}], "energy_above_that_mixture_meV_per_atom": 68}, "structure": {"cell": {"a": 6.769, "b": 13.741, "c": 6.166}, "sites": [["Na", "4a", 0, 0, 0.25], ["Na", "8j", 0.2053, 0.3155, 0], ["Mn", "4b", 0.5, 0, 0.25], ["As", "8j", 0.2018, 0.6057, 0]], "relaxed_in": "r²SCAN", "before_relaxation": {"source": "a calculated one from the Alexandria database", "space_group": "Ibam", "cell": {"a": 6.792, "b": 13.788, "c": 6.23}, "sites": [["Na", "4a", 0, 0, 0.25], ["Na", "8j", 0.2086, 0.3157, 0], ["Mn", "4b", 0.5, 0, 0.25], ["As", "8j", 0.1972, 0.6044, 0]]}}, "notes_on_the_results": {"notes": ["Through its 4 As, Na1 shares edges with 2 Na and 2 Mn, and corners with 16 Na (Na–As–Na 70 to 145°) and 4 Mn. Through its 4 As, Na2 shares edges with 4 Na and 2 Mn, and corners with 12 Na (Na–As–Na 70 to 145°) and 4 Mn. Through its 4 As, Mn shares edges with 6 Na and 2 Mn, and corners with 12 Na.", "The relaxed crystal is itself among the listed phases, one from Alexandria.", "Its electrons could fill whole bands, but these overlap the next by at least 0.71 eV."]}, "run_times": {"relaxation_and_ground_state": ["The learned potential PET-OMat, first guess at the structure, which DFT may not use (12 atoms): 11 s on 4 vCPUs (AMD EPYC).", "r²SCAN single point (12 atoms, 32 k-points, spin-polarised): 20 s on 4 vCPUs (Intel Xeon).", "r²SCAN single point, 17 runs (spin-polarised): from 7 s (12 atoms, 147 k-points, light settings) to 55 s (48 atoms, 84 k-points) on 16 vCPUs, summing to 6.2 min.", "r²SCAN relaxation, 3 runs (spin-polarised): from 18 s (12 atoms, 128 k-points, 7 steps) to 85 s (24 atoms, 64 k-points, 8 steps) on 16 vCPUs, summing to 2.2 min.", "r²SCAN single point with band energies, 4 runs (12 atoms, 320 k-points, spin-polarised): from 27 s (bands at 38 k-points) to 42 s (bands at 132 k-points) on 16 vCPUs (Intel Xeon), summing to 2.1 min.", "Together these used 2.9 vCPU-hours."]}}